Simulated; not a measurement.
{"formula": "UOCl", "space_group": "R-3m", "property": "band gap", "method": {"name": "HSE06, without phonons or spin–orbit coupling", "program": "dft", "known_error": "We have no test on such magnets, and in our tests on four magnetic dioxides of actinides HSE06 missed the measured gap by 0.3 eV on average."}, "notes": ["HSE06's band edges were sought on its k-mesh, at points where the ground state's bands lie at or near their edges, and where its own levels pointed to a narrower gap. So a place that symmetry doesn't fix is usually taken from those bands, and is only rough.", "HSE06 with spin–orbit coupling isn't set up here for magnets.", "Spin–orbit coupling, which is left out, splits a partly filled f shell, and may change this gap markedly.", "Coordinates of k are in the reciprocal axes of the conventional cell.", "The remaining notes are on the crystal's structure and ground state.", "A partly filled 5f shell has several states in r²SCAN, and a calculation can end in one that is up to 0.1 eV per atom above the lowest, with another gap and another ranking of the magnetic orders.", "The ground state's moments on uranium are the spins alone, without the orbital moments that spin–orbit coupling brings. The real moments on uranium, and their order, may be quite different, or they may vanish.", "The ground state's two gaps alone don't show whether spin–orbit coupling has inverted the bands.", "r²SCAN+rVV10 can give a metal moments that are too large, or that the real one lacks, and can choose the wrong order."], "caution": "The crystal's structure or ground state is in some doubt; see the notes after the results.", "values": {"band_gap_eV": 0.34, "gap_type": "direct", "valence_top_at": "near k = (0.33, 0.33, 0)", "conduction_bottom_at": "near k = (0.33, 0.33, 0)", "least_direct_gap_eV": 0.34, "band_gap_with_spin_orbit_eV": null}, "structure": {"cell": {"a": 3.872, "c": 28.908}, "sites": [["U", "6c", 0, 0, 0.2188], ["O", "6c", 0, 0, 0.1343], ["Cl", "6c", 0, 0, 0.3834]], "relaxed_in": "r²SCAN+rVV10", "starting_structure": "a calculated one from the Alexandria database"}, "ground_state": {"method": "r²SCAN+rVV10", "program": "dft", "energy_above_hull_meV_per_atom": 58, "band_gap_eV": 0.0, "band_gap_with_spin_orbit_eV": 0.06, "magnetic_order": "antiferromagnetic"}, "notes_on_the_results": {"notes": ["The remaining notes are on the crystal's structure and ground state.", "The crystal lies 58 meV per atom above another structure of this formula, one built by analogy with a form of PuOCl, in space group P4/nmm.", "r²SCAN puts the filled 5f levels of uranium too high and the empty ones too low, which can close a gap. Such salts are usually insulators, so the real crystal may well have a gap."]}, "run_times": {"this_property": ["HSE06 single point with band energies, 3 runs (6 atoms, 121 k-points, spin-polarised): from 2.8 min (bands at 10 k-points) to 3.6 min (bands at 4 k-points) on 16 vCPUs, summing to 9.8 min.", "PBEsol+U single point, 2 runs (6 atoms, 25 k-points, spin-polarised): 5 to 7 s each on 4 vCPUs.", "PBEsol+U search for the lowest filling of the orbitals (6 atoms, 25 k-points, spin-polarised, light settings): 5 s on 4 vCPUs (AMD EPYC).", "Together these used 2.6 vCPU-hours."]}}